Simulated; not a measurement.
{"formula": "PtAuSbO6", "space_group": "C2/c", "property": "relaxed structure and formation energy", "method": {"name": "r²SCAN", "program": "our DFT code", "known_error": "On oxides and halides in our tests, it missed measured formation enthalpies by 0.07 eV per atom and volumes by 1% on average. Its competing phases and elements may have used any of our builds. Put on one zero, their energies agreed within 0.13 meV per atom in nine of ten, but about one magnetic run in fifty ended in another state."}, "notes": ["A learned potential took the relaxation's first steps, and DFT finished it. No distortion of lower symmetry was looked for, except any that an order of spins or orbitals brings, so the crystal may be unstable against one.", "The values with spin–orbit coupling rest on a further run, with no atom moved. All the others leave it out. In our tests on six compounds, our DFT code and VASP differed by 0.01 eV per atom on average in the coupling's effect on the formation energy.", "The hull is built from a list of measured and predicted phases of these elements, in the same method. Most of those were relaxed by a learned potential and then loosely by DFT, which in a few left the potential's cell as it was.", "In our tests the cohesive energies of 22 transition metals missed by 0.4 eV per atom on average, and a compound carries its elements' errors in proportion.", "A label such as O1 counts that element's sites, in the structure's order.", "The formation energy is relative to fcc Pt, fcc Au, rhombohedral Sb and O₂ molecules.", "Our list of phases has no other structure of this formula, so none was compared."], "caution": "Some of these results are doubtful; see the notes after them.", "structure": {"cell": {"a": 5.556, "b": 8.624, "c": 9.602, "beta": 103.13}, "sites": [["Pt", "4e", 0, 0.3293, 0.25], ["Au", "4a", 0, 0, 0], ["Sb", "4e", 0, 0.6671, 0.25], ["O", "8f", 0.0946, 0.4975, 0.1378], ["O", "8f", 0.1507, 0.1763, 0.6361], ["O", "8f", 0.1521, 0.179, 0.1274]], "relaxed_in": "r²SCAN", "before_relaxation": {"source": "a calculated one from the Alexandria database", "space_group": "P-31c", "cell": {"a": 5.311, "c": 9.297}, "sites": [["Pt", "2c", "1/3", "2/3", 0.25], ["Au", "2b", 0, 0, 0], ["Sb", "2d", "2/3", "1/3", 0.25], ["O", "12i", 0.0029, 0.3635, 0.1316]]}}, "values": {"formation_energy_eV_per_atom": -0.74, "energy_above_hull_meV_per_atom": 58, "cohesive_energy_eV_per_atom": 3.93, "band_gap_eV": 0.29, "gap_is_direct": false, "least_direct_gap_eV": 0.39, "density_g_per_cm3": 9.04, "volume_Å3_per_atom": 12.45, "magnetic_order": "none", "formation_energy_with_spin_orbit_eV_per_atom": -0.755, "band_gap_with_spin_orbit_eV": 0.35, "least_direct_gap_with_spin_orbit_eV": 0.39, "dimensions_of_bonding": 3, "is_polar": false, "nearest_neighbours_Å": {"Pt–O": 1.95, "Sb–O": 1.96, "Au–O": 2.03}, "neighbours": {"Pt": "6 O (2 at 1.95, 2 at 2.00 and 2 at 2.06 Å) [PtO₆ octahedron, angles 80 to 102°]", "Au": "6 O (2 at 2.03, 2 at 2.06 and 2 at 2.86 Å) [AuO₄ square, angles 83 to 97°; 2 more O at 3.27 Å]", "Sb": "6 O (2 at 1.96, 2 at 2.02 and 2 at 2.03 Å) [SbO₆ octahedron, angles 80 to 97°]", "O1": "1 Pt at 1.95 Å, 1 Sb at 1.96 Å (Pt–O–Sb 96°) and 1 Au at 2.86 Å", "O2": "1 Pt at 2.00 Å, 1 Sb at 2.03 Å and 1 Au at 2.06 Å", "O3": "1 Sb at 2.02 Å, 1 Au at 2.03 Å and 1 Pt at 2.06 Å"}, "shortest_distances_of_other_pairs_Å": {"Pt–Sb": 2.91, "Au–Sb": 3.54, "Pt–Au": 3.55}, "lowest_mixture_of_other_formulas": [{"formula": "Sb2O5", "space_group": "C2/c", "share_of_atoms": 0.389, "formation_energy_eV_per_atom": -1.415}, {"formula": "PtO2", "space_group": "Pnnm", "share_of_atoms": 0.333, "formation_energy_eV_per_atom": -0.625, "structure_is_from": "the Materials Project"}, {"formula": "Au2O3", "space_group": "Fdd2", "share_of_atoms": 0.278, "formation_energy_eV_per_atom": -0.144, "structure_is_from": "the Materials Project"}], "energy_above_that_mixture_meV_per_atom": 58}, "notes_on_the_results": {"notes": ["With a gap as narrow as this crystal's, r²SCAN can put the wrong valley lowest, as it does in Ge.", "The crystal's relaxation began in space group P-31c with 18 atoms in the primitive cell, and didn't keep that symmetry.", "Through its 6 O, Pt shares edges with 3 Sb, and corners with 6 Au. Through its 6 O, Au shares corners with 6 Pt and 6 Sb. Through its 6 O, Sb shares edges with 3 Pt, and corners with 6 Au.", "No moments survive from a start with parallel spins.", "The band gap is indirect, from a point near k = (0.05, 1, −0.5) to the zone-boundary point k = (0, 1, 0). The least direct gap lies at a point near k = (0.08, 1, −0.22). Here k is in the reciprocal axes of the conventional cell.", "Spin–orbit coupling changes the gap by at most a third, and on average narrows the direct gaps by under a third of the least one, so the bands are taken not to be inverted by it.", "In r²SCAN, a gap as narrow as this crystal's is often half the real one, or less."]}, "run_times": {"relaxation_and_ground_state": ["The learned potential PET-MAD, first guess at the structure, which DFT may not use (18 atoms): 12 s on 4 vCPUs (AMD EPYC).", "Our DFT code, r²SCAN single point, 7 runs (18 atoms): from 10 s (48 k-points, spin-polarised) to 36 s (144 k-points, spin-polarised, light settings) on 4 vCPUs (AMD EPYC), summing to 2.0 min.", "Our DFT code, r²SCAN single point, 15 runs (spin-polarised): from 8 s (18 atoms, 75 k-points, light settings) to 62 s (72 atoms, 48 k-points, light settings) on 16 vCPUs (AMD EPYC), summing to 4.7 min.", "Our DFT code, r²SCAN relaxation, 7 runs (18 atoms): from 9 s (96 k-points, 2 steps) to 71 s (180 k-points, spin-polarised, 16 steps) on 16 vCPUs (AMD EPYC), summing to 3.6 min.", "Our DFT code, r²SCAN single point, 7 runs (18 atoms): from 19 s (54 k-points, light settings) to 94 s (240 k-points) on 4 vCPUs (Intel Xeon), summing to 4.9 min.", "Our DFT code, r²SCAN relaxation (18 atoms, 96 k-points, 2 steps): 44 s on 4 vCPUs (Intel Xeon).", "Our DFT code, r²SCAN single point with band energies, 3 runs (18 atoms, 147 k-points): from 47 s (bands at 31 k-points) to 68 s (bands at 192 k-points) on 4 vCPUs (Intel Xeon), summing to 2.9 min.", "Our DFT code, r²SCAN+SOC single point with band energies (18 atoms, 54 k-points, bands at 14 k-points): 49 s on 4 vCPUs (Intel Xeon).", "Our DFT code, r²SCAN+SOC single point with band energies (18 atoms, 54 k-points, with a search for the band edges over many further k-points): 18 s on 16 vCPUs (Intel Xeon).", "Together these used 3.1 vCPU-hours."]}}